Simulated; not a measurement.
{"title": "GeH₄(g) → GeH₃* + H*, at the two atoms of one dimer (bare Si and bare Si) on Si(001)-2×1, with one Sn atom in the nearest like top site that isn't bonded to the site", "sort": "dissociative adsorption", "process": "epitaxy on Si from the vapour, or its doping, pretreatment or contamination", "equation": "GeH₄(g) → GeH₃* + H*", "surface": "Si(001)-2×1, with one Sn atom in the nearest like top site that isn't bonded to the site: rows of dimers, eight to a cell. It is clean. The site is the two atoms of one dimer (Si and Si), which are bare. In the equation, * marks a group on the surface.", "molecules": ["germane"], "series": [{"series": "dissociative adsorption, as a guest atom changes (reaction: GeH₄(g) → GeH₃* + H*; crystal: Si; face: (001)-2×1; cover of the other sites: none; at the two atoms of one dimer (bare Si and bare Si))", "what_changes": "a guest atom", "here": "with one Sn atom in the nearest like top site that isn't bonded to the site"}, {"series": "dissociative adsorption, as the reaction changes (crystal: Si; face: (001)-2×1; cover of the other sites: none; a guest atom: with one Sn atom in the nearest like top site that isn't bonded to the site; at the two atoms of one dimer (bare Si and bare Si))", "what_changes": "the reaction", "here": "GeH₄(g) → GeH₃* + H*"}], "method": {"slab": "The slab has 7 atomic layers, and was built at the bulk's r²SCAN+rVV10 lattice constants. Its lowest two layers are held, as is the underside's ending of H. The top's reconstruction and cover were chosen, and weren't tested against others. For this record DFT relaxed all but the 64 held atoms of the slab's 144 (SnSi₁₁₁H₃₂), in a periodic cell of 15.37 by 15.37 Å at 90° (2.36 nm²) that is 27.5 Å high.", "dft": "Plane-wave PAW DFT in our DFT code, with a cutoff of 510 eV (around which the plane waves fade out), the single k-point (0.25, 0.25), Gaussian smearing of 0.02 eV and a dipole correction. Each gas is one molecule in a box, at the same cutoff. Structures were converged on r²SCAN+rVV10's own forces, to 0.03 eV/Å unless a doubt says otherwise, by our optimiser, in which a learned potential only chooses the next point. Each energy is then a single point with a search for lower electronic states, magnetic ones included. The values in HSE06-D3(BJ), rev-vdW-DF2 and RPBE are such single points on r²SCAN+rVV10's structures, and not those methods' own minima or saddles. RPBE has no dispersion term, so can put a state that dispersion binds, as it does a large adsorbed molecule, far too high.", "search": "Paths were searched with the potential PET-MAD (PET-MAD-S 1.6, learned from r²SCAN without spin), with D3(BJ) added. From 2 choices of reacting atoms it relaxed 199 poses with the bonds half made, tried to climb from 14 of them to saddles, and drove the bonds from 20 other starts, and found 13 paths, repeats included. Some of those tries were on this slab with its other bare atoms of group IV capped by H, since the potential can let them catch the fragments. A saddle from there was only a first guess on the bare slab. One of the lowest paths was then tried in DFT. Each saddle has a negative curvature in DFT, and was followed down on both sides. A lower path, or another reaction altogether, may exist. Any barrier between the gas and the path's start wasn't searched for in DFT.", "zero_point_terms": "They are harmonic, from the vibrations of 11 atoms at and around the reacting bonds, with all the others held. Each is for r²SCAN+rVV10's own states, and needn't suit a method whose value is between others.", "warnings": "The optimiser's points go through the program's interface for dynamics, which can warn of a trajectory's energy whenever the search jumps to an unrelated structure. A real change of electronic state at a given structure shows against its single point, and is then listed as a doubt."}, "known_errors": ["This sort of step missed our check against measurements. Against 3 measured activation energies of hydrides' and HCl's sticking on Si(001) and Ge(001), with zero-point terms added and the lowest of our mechanisms for each, r²SCAN+rVV10 was off by 0.33 eV on average (98% of their mean size), and too low in each. On the same structures the error was 0.26 eV (77%) in HSE06-D3(BJ), 0.21 eV (62%) in rev-vdW-DF2, 0.19 eV (57%) in RPBE. An apparent activation energy of sticking is only a rough measure of the saddle's energy from the gas.", "In 94 random steps of this kind, a second search with two to four times the tries found a path more than 0.1 eV lower, or one with no barrier, in 6, where barriers averaged 1.0 eV. Six slower ones hadn't ended, and neither search can find a mechanism that wasn't among its routes.", "On our structures, mostly of non-metals, VASP's single points repeated 133 of r²SCAN+rVV10's barriers to 0.008 eV on average (1% of their mean size), and 159 reaction energies to 0.012 eV (1%). A finer k-mesh moved such values by under 0.01 eV on average (under 1%), and by 0.17 eV at most.", "Energies are electronic ones, extrapolated to no smearing, with no zero-point, thermal or entropy terms and no spin–orbit coupling. They hold for this slab and coverage, and the slab's size wasn't varied for this case."], "reacting_bonds": {"site_and_mechanism": "GeH₃ goes to a surface Si atom and H to the other", "bonds_to_form": ["Ge145–Si12", "H146–Si11"], "bonds_to_break": ["Ge145–H146"]}, "outcome": "One saddle was found on the path.", "values": [{"quantity": "barrier", "definition": "The energy of the saddle less that of the path's start.", "eV": {"r²SCAN+rVV10": 0.34, "HSE06-D3(BJ)": 0.35, "rev-vdW-DF2": 0.36, "RPBE": 0.36}, "agreement": "The slab's 3 methods with dispersion span 0.02 eV, or 6% of r²SCAN+rVV10's value.", "zero_point_term_to_add_eV": {"r²SCAN+rVV10": -0.03}}, {"quantity": "saddle's energy from the gas", "definition": "The energy of the saddle less that of the reactants apart. It's negative where the saddle lies below the gas's level.", "eV": {"r²SCAN+rVV10": -0.07, "HSE06-D3(BJ)": -0.16, "rev-vdW-DF2": 0.0, "RPBE": 0.38}, "agreement": "The slab's 3 methods with dispersion span 0.16 eV. RPBE, without dispersion, has the opposite sign to r²SCAN+rVV10.", "zero_point_term_to_add_eV": {"r²SCAN+rVV10": 0.0}}, {"quantity": "reverse barrier", "definition": "The energy of the saddle less that of the path's end.", "eV": {"r²SCAN+rVV10": 2.27, "HSE06-D3(BJ)": 2.25, "rev-vdW-DF2": 2.12, "RPBE": 2.12}, "agreement": "The slab's 3 methods with dispersion span 0.15 eV, or 7% of r²SCAN+rVV10's value.", "zero_point_term_to_add_eV": {"r²SCAN+rVV10": -0.06}}, {"quantity": "adsorption energy", "definition": "The energy of the path's start less that of the reactants apart. It's negative where the gas binds, before it reacts. Only places near the reacting sites were searched.", "eV": {"r²SCAN+rVV10": -0.41, "HSE06-D3(BJ)": -0.51, "rev-vdW-DF2": -0.36, "RPBE": 0.02}, "agreement": "The slab's 3 methods with dispersion agree on the sign, and span 0.15 eV, or 37% of r²SCAN+rVV10's value.", "zero_point_term_to_add_eV": {"r²SCAN+rVV10": 0.03}}, {"quantity": "reaction energy", "definition": "The energy of the path's end less that of the reactants apart. It's negative where the step releases energy. The product is the minimum in which this path ends, and may not be the lowest.", "eV": {"r²SCAN+rVV10": -2.34, "HSE06-D3(BJ)": -2.41, "rev-vdW-DF2": -2.12, "RPBE": -1.74}, "agreement": "The slab's 3 methods with dispersion agree on the sign, and span 0.29 eV, or 12% of r²SCAN+rVV10's value. RPBE, without dispersion, has the same sign as r²SCAN+rVV10.", "zero_point_term_to_add_eV": {"r²SCAN+rVV10": 0.06}}], "rate_constants": {"about": "log₁₀ of rates in s⁻¹ over one saddle at one site, by harmonic transition-state theory. Each takes its method's energies, and r²SCAN+rVV10's quantum vibrations of the atoms that the zero-point terms cover, with those under 50 cm⁻¹ raised to that. The spread is that of the methods with dispersion. It isn't the whole error, since tunnelling, other paths, anharmonic motion and the other atoms' entropy are left out. None is given where a barrier is too low for the theory, or from a molecule that the method binds by under 3kT. They haven't been checked against measurements, and aren't rates of growth or etching.", "tables": [{"of": "From the gas over the saddle. It's for a free site and an ideal gas at 1 Torr, and holds while adsorbed molecules mostly desorb again. None is given where they would mostly fill the site.", "rates": [{"celsius": 400, "log10_per_second": {"r²SCAN+rVV10": 3.0, "HSE06-D3(BJ)": 3.6, "rev-vdW-DF2": 2.4, "RPBE": -0.4}, "spread_in_decades": 1.2}, {"celsius": 600, "log10_per_second": {"r²SCAN+rVV10": 3.0, "HSE06-D3(BJ)": 3.5, "rev-vdW-DF2": 2.5, "RPBE": 0.4}, "spread_in_decades": 1.0}, {"celsius": 800, "log10_per_second": {"r²SCAN+rVV10": 3.0, "HSE06-D3(BJ)": 3.5, "rev-vdW-DF2": 2.7, "RPBE": 0.9}, "spread_in_decades": 0.8}, {"celsius": 1000, "log10_per_second": {"r²SCAN+rVV10": 3.1, "HSE06-D3(BJ)": 3.5, "rev-vdW-DF2": 2.8, "RPBE": 1.3}, "spread_in_decades": 0.7}]}, {"of": "From the path's start over the saddle. The molecule can desorb instead, so this doesn't rank gases by how readily they react.", "rates": [{"celsius": 400, "log10_per_second": {"r²SCAN+rVV10": 9.7, "HSE06-D3(BJ)": 9.6, "rev-vdW-DF2": 9.5, "RPBE": null}, "spread_in_decades": 0.2}, {"celsius": 600, "log10_per_second": {"r²SCAN+rVV10": 10.3, "HSE06-D3(BJ)": 10.2, "rev-vdW-DF2": 10.1, "RPBE": null}, "spread_in_decades": 0.2}, {"celsius": 800, "log10_per_second": {"r²SCAN+rVV10": 10.6, "HSE06-D3(BJ)": 10.6, "rev-vdW-DF2": 10.5, "RPBE": null}, "spread_in_decades": 0.1}, {"celsius": 1000, "log10_per_second": {"r²SCAN+rVV10": 10.8, "HSE06-D3(BJ)": 10.8, "rev-vdW-DF2": 10.7, "RPBE": null}, "spread_in_decades": 0.1}]}, {"of": "Backwards from the path's end over the saddle.", "rates": [{"celsius": 400, "log10_per_second": {"r²SCAN+rVV10": -3.9, "HSE06-D3(BJ)": -3.7, "rev-vdW-DF2": -2.8, "RPBE": -2.7}, "spread_in_decades": 1.1}, {"celsius": 600, "log10_per_second": {"r²SCAN+rVV10": 0.0, "HSE06-D3(BJ)": 0.1, "rev-vdW-DF2": 0.8, "RPBE": 0.8}, "spread_in_decades": 0.8}, {"celsius": 800, "log10_per_second": {"r²SCAN+rVV10": 2.4, "HSE06-D3(BJ)": 2.5, "rev-vdW-DF2": 3.1, "RPBE": 3.1}, "spread_in_decades": 0.7}, {"celsius": 1000, "log10_per_second": {"r²SCAN+rVV10": 4.0, "HSE06-D3(BJ)": 4.1, "rev-vdW-DF2": 4.6, "RPBE": 4.6}, "spread_in_decades": 0.6}]}]}, "notes": ["HSE06-D3(BJ)'s values are less sure, since the program warned of the surface before the step, the path's start, the saddle and the path's end (dispersion reference change)."], "states": {"about": "All of these are r²SCAN+rVV10's, unless a key names another method. An atom's number is its place in the cell, and a bonded neighbour is any atom within about 1.3 times the sum of the covalent radii, which at a saddle can be a mere contact. Energies count from the surface before the step, with any arriving gas far away. An imaginary wavenumber is from DFT's curvature along a direction that the optimiser's model gave, so its size is a lower limit. Stiff vibrations are the harmonic ones above 1300 cm⁻¹, of the atoms around the reacting bonds alone. Bader's charges are left out where their basins were doubtful, and on a slab with covalent bonds between like atoms, where their signs can mislead. Löwdin's are on another scale, and are too positive by the electrons that their orbitals miss, as their mean shows. A slab's gap and edges are those of the whole thin slab at its k-points, surface states and underside included, so they aren't the material's own. Those points omit Γ, so they can overstate even the slab's gap, and serve only to compare states. Where a molecule has no bound empty level, its LUMO is a state of its box. The dipole is the whole cell's, and is positive where its positive end is on top.", "in_order": [{"state": "the surface before the step", "is": "a minimum", "bonded_neighbours_Å": {"Si11": "Si23 2.31, Si27 2.31, Si12 2.34", "Si12": "Si11 2.34, Si28 2.38, Si24 2.39"}, "loewdin_charges_e": {"Si11": 0.24, "Si12": -0.13, "mean of all atoms": 0.04}, "gap_eV": {"r²SCAN+rVV10": 0.61, "HSE06-D3(BJ)": 0.98}, "band_edges_from_the_vacuum_eV": {"r²SCAN+rVV10": {"highest_filled": -5.31, "lowest_empty": -4.7}, "HSE06-D3(BJ)": {"highest_filled": -5.47, "lowest_empty": -4.48}}, "dipole_e_Å": -0.27}, {"state": "the arriving gas", "is": "a molecule of GeH₄", "lengths_Å": {"Ge145–H146": 1.52}, "stiff_vibrations_per_cm": [2165, 2175, 2176, 2176], "bonded_neighbours_Å": {"Ge145": "H146 1.52, H149 1.52, H148 1.52, H147 1.52", "H146": "Ge145 1.52"}, "loewdin_charges_e": {"Ge145": 0.39, "H146": -0.04, "mean of all atoms": 0.04}, "homo_lumo_gap_eV": {"r²SCAN+rVV10": 8.5, "HSE06-D3(BJ)": 8.66}}, {"state": "the path's start", "is": "a minimum", "energy_eV": -0.41, "lengths_Å": {"Ge145–Si12": 3.8, "H146–Si11": 1.8, "Ge145–H146": 1.6}, "stiff_vibrations_per_cm": [1774, 2160, 2204, 2220], "bonded_neighbours_Å": {"Si11": "H146 1.80, Si23 2.33, Si27 2.34, Si12 2.40", "Si12": "Si28 2.39, Si24 2.40, Si11 2.40", "Ge145": "H149 1.51, H148 1.51, H147 1.52, H146 1.60", "H146": "Ge145 1.60, Si11 1.80"}, "loewdin_charges_e": {"Si11": 0.24, "Si12": -0.19, "Ge145": 0.51, "H146": -0.07, "mean of all atoms": 0.04}, "gap_eV": {"r²SCAN+rVV10": 0.63, "HSE06-D3(BJ)": 1.0}, "dipole_e_Å": 0.15}, {"state": "the saddle", "is": "a saddle", "energy_eV": -0.07, "lengths_Å": {"Ge145–Si12": 2.96, "H146–Si11": 1.6, "Ge145–H146": 1.81}, "angles_deg": {"H146–Ge145–Si12": 75, "Ge145–H146–Si11": 122}, "imaginary_wavenumber_per_cm": 214, "stiff_vibrations_per_cm": [1672, 2075, 2139, 2183], "bonded_neighbours_Å": {"Si11": "H146 1.60, Si23 2.34, Si27 2.34, Si12 2.40, Ge145 2.99", "Si12": "Si28 2.37, Si24 2.38, Si11 2.40, Ge145 2.96", "Ge145": "H149 1.52, H148 1.52, H147 1.54, H146 1.81, Si12 2.96, Si11 2.99", "H146": "Si11 1.60, Ge145 1.81"}, "loewdin_charges_e": {"Si11": 0.22, "Si12": -0.17, "Ge145": 0.49, "H146": -0.05, "mean of all atoms": 0.04}, "gap_eV": {"r²SCAN+rVV10": 0.62, "HSE06-D3(BJ)": 0.99}, "dipole_e_Å": 0.07}, {"state": "the path's end", "is": "a minimum", "energy_eV": -2.34, "lengths_Å": {"Ge145–Si12": 2.37, "H146–Si11": 1.49, "Ge145–H146": 4.03}, "stiff_vibrations_per_cm": [2104, 2128, 2140, 2151], "bonded_neighbours_Å": {"Si11": "H146 1.49, Si23 2.35, Si27 2.35, Si12 2.41", "Si12": "Si28 2.36, Si24 2.36, Si11 2.41, Ge145 2.37", "Ge145": "H147 1.53, H148 1.53, H149 1.53, Si12 2.37", "H146": "Si11 1.49"}, "loewdin_charges_e": {"Si11": 0.16, "Si12": 0.06, "Ge145": 0.27, "H146": -0.04, "mean of all atoms": 0.04}, "gap_eV": {"r²SCAN+rVV10": 0.65, "HSE06-D3(BJ)": 1.03}, "dipole_e_Å": -0.19}]}, "structures": {"about": "Positions in Å of the reacting groups and the atoms that hold them, with the vacuum along +z. The slab is periodic in its plane, so two bonded atoms may be printed a cell apart. The minima and saddles are r²SCAN+rVV10's.", "the path's start": "Si11 8.60 7.71 14.65; Si12 10.92 7.69 15.28; Si23 7.77 5.70 13.80; Si24 11.46 5.88 13.81; Si27 7.81 9.72 13.77; Si28 11.42 9.50 13.80; Ge145 8.02 7.85 17.74; H146 7.67 7.73 16.19; H147 6.64 7.92 18.38; H148 8.79 6.60 18.08; H149 8.82 9.13 17.89", "the saddle": "Si11 8.50 7.71 14.72; Si12 10.86 7.69 15.15; Si23 7.76 5.69 13.80; Si24 11.46 5.84 13.79; Si27 7.80 9.73 13.77; Si28 11.43 9.54 13.78; Ge145 9.22 7.72 17.62; H146 8.03 7.74 16.25; H147 7.89 7.75 18.39; H148 9.92 6.41 17.92; H149 9.96 9.02 17.89", "the path's end": "Si11 8.35 7.70 14.96; Si12 10.76 7.68 14.99; Si23 7.78 5.74 13.82; Si24 11.45 5.79 13.74; Si27 7.81 9.67 13.79; Si28 11.42 9.58 13.74; Ge145 11.82 7.67 17.11; H146 7.86 7.71 16.37; H147 11.46 8.92 17.91; H148 11.43 6.43 17.90; H149 13.33 7.65 16.89"}, "run_times": ["relaxations with the learned potential PET-MAD and D3(BJ) (144 atoms): 76 s on 8 vCPUs (AMD EPYC).", "r²SCAN+rVV10 relaxation in our DFT code, with the learned potential PET-MAD choosing the steps, 4 runs (144 to 149 atoms): 96 to 146 s each on 16 vCPUs (AMD EPYC).", "r²SCAN+rVV10 single point in our DFT code, with a search for lower electronic states, 7 runs (144 to 149 atoms): 183 to 307 s each on 16 vCPUs (AMD EPYC).", "search for the step's paths with the learned potential PET-MAD and D3(BJ), 2 runs (149 to 163 atoms): 1,744 to 3,620 s each on 16 vCPUs (AMD EPYC).", "r²SCAN+rVV10 relaxation of a molecule in our DFT code, with the learned potential PET-MAD choosing the steps (5 atoms): 18 s on 8 vCPUs (AMD EPYC).", "r²SCAN+rVV10 single point of a molecule in our DFT code, with a search for lower electronic states (5 atoms): 19 s on 8 vCPUs (AMD EPYC).", "r²SCAN+rVV10 search for saddles and their ends in our DFT code, with the learned potential PET-MAD choosing the steps (149 atoms): 607 s on 16 vCPUs (AMD EPYC).", "rev-vdW-DF2 single point of a molecule in our DFT code, with a search for lower electronic states (5 atoms): 11 s on 8 vCPUs (AMD EPYC).", "RPBE single point of a molecule in our DFT code, with a search for lower electronic states (5 atoms): 6 s on 8 vCPUs (AMD EPYC).", "HSE06-D3(BJ) single point of a molecule in our DFT code, with a search for lower electronic states (5 atoms): 16 s on 8 vCPUs (AMD EPYC).", "rev-vdW-DF2 single point in our DFT code, with a search for lower electronic states (144 atoms): 139 s on 16 vCPUs (AMD EPYC).", "RPBE single point in our DFT code, with a search for lower electronic states (144 atoms): 80 s on 16 vCPUs (AMD EPYC).", "HSE06-D3(BJ) single point in our DFT code, with a search for lower electronic states (144 atoms): 24 s on one H200.", "rev-vdW-DF2 single points on 3 structures in our DFT code, with a search for lower electronic states (149 atoms): 318 s on 16 vCPUs (AMD EPYC).", "RPBE single points on 3 structures in our DFT code, with a search for lower electronic states (149 atoms): 254 s on 16 vCPUs (AMD EPYC).", "HSE06-D3(BJ) single points on 3 structures in our DFT code, with a search for lower electronic states (149 atoms): 55 s on one H200.", "r²SCAN+rVV10 force constants by finite differences in our DFT code, 4 runs (144 to 149 atoms): 632 to 2,155 s each on 16 vCPUs (AMD EPYC, Intel Xeon).", "r²SCAN+rVV10 force constants by finite differences in our DFT code (5 atoms): 53 s on 8 vCPUs (AMD EPYC)."]}